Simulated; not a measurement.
{"defect": "interstitial O", "place": "3.6 Å into the monoclinic ZrO₂ from interface 1, monoclinic ZrO₂(001) under amorphous SiO₂", "stack": "monoclinic ZrO₂(001) on amorphous SiO₂", "series": ["interstitial O beside site 52 in a stack of monoclinic HfO₂(001) on amorphous SiO₂, and in stacks of the same bonding, by the share of Zr among Hf and Zr"], "model": "The clean cell has 267 atoms and is 11.6 × 11.7 Å in the plane. It repeats 13 Å of monoclinic ZrO₂ and 14 Å of amorphous SiO₂, with no vacuum. The periodic stack has 13 Å of monoclinic ZrO₂(001), at its own lattice, and 14 Å of amorphous SiO₂, with two abrupt interfaces and no hydrogen. The glass was melted and quenched between the crystal's faces, with springs to keep the crystal whole, on the learned potential NEP89, and then annealed on the learned potential PET-MAD, while a restraint kept the layers from polarising along the normal. This one was chosen from 8 that r²SCAN relaxed, by their energies, gaps, built-in fields and odd coordinations. It was made with Hf, of which Zr then replaced all. r²SCAN aged it by keeping whichever of 419 local disturbances lowered it, and relaxed its atoms and its period. It is one model of many possible local structures.", "method": "Plane-wave PAW DFT in our DFT code, with waves that fade out about a cutoff of 510 eV and end at 561, the one k-point (¼, ¼, ¼) and 0.01 eV of Gaussian smearing. The meta-GGA r²SCAN and the screened hybrid HSE06 each relaxed all the atoms, at a fixed lattice. The learned potential PET-MAD, which knows no charge, relaxed 78 starts near this site and proposed 32 forms. Rough neutral single points, and then the relaxed states' orbitals, suggested which charges could be stable with the Fermi level between about -0.2 and 5.5 eV on HSE06's scale below. No charge past ±4 was tried, nor past ±2 in a cell that differs from the clean one only by an O atom or an added H. r²SCAN relaxed the likeliest forms, and some that were built by rule, with the charge +2, +1, 0, −1 or −2. In each charge that it held, it also relaxed any new form among the lowest two that another learned potential found from those forms and 32 or more distortions. That search had two rounds, whose starts and forms are counted together, repeats included. The second had more and other distortions, and handed up to twice as many forms to r²SCAN. In the end each charge's Gaussian was moved across the layers from the defect's centre, by its fitted dipole over that charge and by 4 Å at most. The dipole was fitted again there, and that correction is the one used unless it gave a lower energy. The forms were then ranked again. HSE06 relaxed the lowest of them and further starts, with the charge +2, +1, 0, −1 or −2. Each charge's lowest state was then solved again, in every functional, with a free spin and a search for lower electronic states. A charge counts only if it stays at the defect. Its periodic images are removed by this study's own solution of Komsa and Pasquarello's model, with a Gaussian charge and a fitted dipole between layers of calculated permittivity, lined up at the far atoms. As a check, HSE06 relaxed each state again in a cell of twice the area, without that search. A layer's band edges are calculated apart, in the same functional on a k-mesh, and lined up by the potential at its inner atoms. They are the bulk material's, and lack a thin layer's confinement, though a monolayer's are those of the lone sheet. A crystal's have r²SCAN's shift from spin–orbit coupling, which nothing else has, and a glass's lie in the tails of its bands. No energy has vibrations or temperature.", "known_errors": "Against 10 measured levels of dangling bonds at Si and SiC under SiO₂, HSE06 was 0.58 eV off on average (28% of the gap). That failed our check, as it did no better between like cases than predicting no change. On Si its +1/0 levels were on average 0.31 eV too low (28%), and its 0/−1 levels 0.13 eV too high (12%). On SiC those of a C adatom over a second-layer C, which may not be the measured centre, were 2.01 eV too high (62%). Against 46 measured levels of main-group defects in bulk crystals, placed in the middle of such stacks' channels, HSE06 gave a value for 43, and was 0.13 eV off on average (7% of the gap). That missed our marks, but beat predicting no change between like cases. Against 24 measured levels of transition metals placed likewise, HSE06 was 0.18 eV off on average (13% of the gap). That passed our check. Against 9 measured levels in insulators, which are less surely assigned, HSE06 gave a value for 7, and was 0.54 eV off on average (8% of the insulator's calculated gap), mostly too low. That missed our marks, but beat predicting no change between like cases. Against 36 measured valence offsets at insulators, HSE06 was 0.73 eV off on average (36% of their size), mostly too low. That missed our marks, but beat predicting no change between like cases. HSE06's isotropic hyperfine couplings were a median of 22% from 9 measured ones. That missed our marks, but beat predicting no change between like cases. A 4×4 k-mesh moved r²SCAN's formation energies of seven defects by up to 0.03 eV (about 1%) in a stack on Si that is 12 Å wide, and a Si vacancy's by 0.18 eV (about 5%) in one of 11 Å. The search for forms had one round unless the method says two, and it can miss a lower one, above all in a glass. After one round, a harder search put some charge over 0.1 eV lower in r²SCAN in 18 of 70 random defects, by 0.55 eV on average (19% of those formation energies) and up to 1.3. After two, a third round did so in 8 of 50 others, by 0.47 eV on average (23% of those formation energies) and up to 1.0. A state with fewer than two unpaired electrons had our DFT code's light search for lower electronic states, and its standard one lowered none of 180 such states. In 139 defects, VASP's r²SCAN levels on the same structures differed by 0.02 eV on average (0.8% of the first layer's HSE06 gap).", "notes": ["In HSE06's charge −2 the stack has rebonded well beyond the defect, and an atom over 5 Å away has moved by over 1 Å. Its energy and levels include that rearrangement.", "In HSE06's charge +2 two separate pairs of anions have bonded to each other (O52–O268 and O92–O241). A neutral interstitial makes one such peroxide, and the second takes the two holes. A level that makes it may be the stack's own, and the search reaches it beside only some defects.", "In HSE06's charge 0 and −2 the added atom has displaced one of the stack's own, which leaves O52 or O55 as the interstitial. The place given is that one's, but the near atoms are centred on the added atom.", "In charge +2 it lies 6.0 Å into the monoclinic ZrO₂ from interface 1, monoclinic ZrO₂(001) under amorphous SiO₂.", "In charge +1 it lies 4.9 Å into the monoclinic ZrO₂ from interface 1, monoclinic ZrO₂(001) under amorphous SiO₂.", "In charge −1 it lies 6.3 Å into the monoclinic ZrO₂ from interface 1, monoclinic ZrO₂(001) under amorphous SiO₂.", "In charge −2 it lies 4.6 Å into the monoclinic ZrO₂ from interface 2, monoclinic ZrO₂(001) over amorphous SiO₂."], "conventions": "Edges, levels and orbitals count from each functional's own valence edge of monoclinic ZrO₂, where that layer comes nearest to the defect. A formation energy has the Fermi level there, and exchanges atoms with O₂ molecules. Atoms keep their numbers in the clean stack. The near atoms' places count from the defect's centre, with z across the layers. Each is at its periodic image nearest that, so a bond may cross the cell's edge. An IAO charge is an atom's charge in our DFT code's intrinsic atomic orbitals. A distortion includes any shift of whole layers against each other, which so small a cell can exaggerate.", "band_edges_eV": {"HSE06": {"monoclinic ZrO₂": {"valence": 0.0, "conduction": 5.21}, "amorphous SiO₂": {"valence": -0.56, "conduction": 6.92}}, "HISS": {"monoclinic ZrO₂": {"valence": 0.0, "conduction": 6.04}, "amorphous SiO₂": {"valence": -0.64, "conduction": 7.91}}, "TASK": {"monoclinic ZrO₂": {"valence": 0.0, "conduction": 4.91}, "amorphous SiO₂": {"valence": -0.47, "conduction": 8.03}}, "r²SCAN": {"monoclinic ZrO₂": {"valence": 0.0, "conduction": 4.15}, "amorphous SiO₂": {"valence": -0.41, "conduction": 5.95}}, "G₀W₀ from HSE06, in the bulk crystal, on HSE06's scale, with no like correction to the defect's levels": {"known_error": "G₀W₀'s edges aren't shown to be better than the hybrids'. It has no vertex terms or vibrations, its gap of Si is 1.41 eV, or 26% over the 1.12 measured at room temperature, and a start from r²SCAN made seven crystals' gaps 6 to 15% narrower.", "monoclinic ZrO₂": {"valence": -0.73, "conduction": 5.27}}}, "lowest held charges as the Fermi level rises through the gap of monoclinic ZrO₂": {"HSE06": ["+2", "0", "−2"], "HISS": ["+2", "0", "−2"], "TASK": ["+2", "0", "−2"], "r²SCAN": ["+2", "0", "−2"]}, "charge_transition_levels": [{"charges": "+2/+1", "eV": {"HSE06": 1.75, "HISS": 2.38, "TASK": 0.77, "r²SCAN": 0.83}, "against monoclinic ZrO₂": {"in the gap": ["HSE06", "HISS", "TASK", "r²SCAN"]}, "in_HSE06": {"both_charges_can_be_the_lowest": false, "mass_weighted_distortion_angstrom_root_u": 9.6, "note": "The two charges differ in their bonds, so the distortion and any relaxation energy include that rebonding, which may have a barrier.", "from the edges of monoclinic ZrO₂, eV": {"over_valence": 1.75, "under_conduction": 3.46}, "from the edges of amorphous SiO₂, eV": {"over_valence": 2.31, "under_conduction": 5.16}, "eV in a cell of twice the area": 1.75}}, {"charges": "+2/0", "eV": {"HSE06": 1.4, "HISS": 1.92, "TASK": 0.56, "r²SCAN": 0.64}, "against monoclinic ZrO₂": {"in the gap": ["HSE06", "HISS", "TASK", "r²SCAN"]}, "in_HSE06": {"both_charges_can_be_the_lowest": true, "mass_weighted_distortion_angstrom_root_u": 12.3, "note": "The two charges differ in their bonds, so the distortion and any relaxation energy include that rebonding, which may have a barrier.", "from the edges of monoclinic ZrO₂, eV": {"over_valence": 1.4, "under_conduction": 3.81}, "from the edges of amorphous SiO₂, eV": {"over_valence": 1.96, "under_conduction": 5.52}, "eV in a cell of twice the area": 1.4}}, {"charges": "+1/0", "eV": {"HSE06": 1.05, "HISS": 1.46, "TASK": 0.35, "r²SCAN": 0.45}, "against monoclinic ZrO₂": {"in the gap": ["HSE06", "HISS", "TASK", "r²SCAN"]}, "in_HSE06": {"both_charges_can_be_the_lowest": false, "mass_weighted_distortion_angstrom_root_u": 13.1, "note": "The two charges differ in their bonds, so the distortion and any relaxation energy include that rebonding, which may have a barrier.", "from the edges of monoclinic ZrO₂, eV": {"over_valence": 1.05, "under_conduction": 4.16}, "from the edges of amorphous SiO₂, eV": {"over_valence": 1.6, "under_conduction": 5.87}, "at the fixed atoms of charge +1": {"vertical_level_eV": 2.66, "relaxation_energy_eV": 1.61}, "eV in a cell of twice the area": 1.05}}, {"charges": "0/−1", "eV": {"HSE06": 2.73, "HISS": 3.38, "TASK": 1.92, "r²SCAN": 1.8}, "against monoclinic ZrO₂": {"in the gap": ["HSE06", "HISS", "TASK", "r²SCAN"]}, "in_HSE06": {"both_charges_can_be_the_lowest": false, "mass_weighted_distortion_angstrom_root_u": 12.7, "note": "The two charges differ in their bonds, so the distortion and any relaxation energy include that rebonding, which may have a barrier.", "from the edges of monoclinic ZrO₂, eV": {"over_valence": 2.73, "under_conduction": 2.47}, "from the edges of amorphous SiO₂, eV": {"over_valence": 3.29, "under_conduction": 4.18}, "at the fixed atoms of charge −1": {"vertical_level_eV": 0.08, "relaxation_energy_eV": 2.66}, "eV in a cell of twice the area": 2.73}}, {"charges": "0/−2", "eV": {"HSE06": 1.84, "HISS": 2.35, "TASK": 1.23, "r²SCAN": 1.06}, "against monoclinic ZrO₂": {"in the gap": ["HSE06", "HISS", "TASK", "r²SCAN"]}, "in_HSE06": {"both_charges_can_be_the_lowest": true, "mass_weighted_distortion_angstrom_root_u": 23.6, "note": "The two charges differ in their bonds, so the distortion and any relaxation energy include that rebonding, which may have a barrier.", "from the edges of monoclinic ZrO₂, eV": {"over_valence": 1.84, "under_conduction": 3.37}, "from the edges of amorphous SiO₂, eV": {"over_valence": 2.4, "under_conduction": 5.08}, "eV in a cell of twice the area": 1.87}}, {"charges": "−1/−2", "eV": {"HSE06": 0.95, "HISS": 1.32, "TASK": 0.53, "r²SCAN": 0.31}, "against monoclinic ZrO₂": {"in the gap": ["HSE06", "HISS", "TASK", "r²SCAN"]}, "in_HSE06": {"both_charges_can_be_the_lowest": false, "mass_weighted_distortion_angstrom_root_u": 21.9, "note": "The two charges differ in their bonds, so the distortion and any relaxation energy include that rebonding, which may have a barrier.", "from the edges of monoclinic ZrO₂, eV": {"over_valence": 0.95, "under_conduction": 4.26}, "from the edges of amorphous SiO₂, eV": {"over_valence": 1.5, "under_conduction": 5.97}, "at the fixed atoms of charge −1": {"vertical_level_eV": 3.97, "relaxation_energy_eV": 3.02}, "eV in a cell of twice the area": 1.01}}], "U = E(q+1) + E(q−1) − 2E(q), in eV, by q": {"+1": {"HSE06": -0.71, "HISS": -0.92, "TASK": -0.42, "r²SCAN": -0.38}, "0": {"HSE06": 1.69, "HISS": 1.92, "TASK": 1.57, "r²SCAN": 1.35}, "−1": {"HSE06": -1.79, "HISS": -2.06, "TASK": -1.39, "r²SCAN": -1.49}}, "charge_states": [{"charge": "+2", "formation_energy_eV": {"HSE06": -1.26, "HISS": -2.28, "r²SCAN": 0.04}, "in_HSE06": {"net_spin_moment_mu_B": 0, "atoms": [{"atom": "O268", "bonds_angstrom": {"O52": 1.442, "Zr27": 2.191, "Zr23": 2.21, "Zr33": 2.219}, "bond_angles_degrees": [71.2, 75.1, 104.8, 109.6, 115.1, 145.5], "iao_charge": -0.4}, {"atom": "Zr27", "bonds_angstrom": {"O53": 2.033, "O67": 2.063, "O64": 2.135, "O74": 2.15, "O268": 2.191, "O89": 2.235, "O73": 2.271}, "iao_charge": 1.58, "iao_charge_in_the_clean_stack": 1.6}, {"atom": "O52", "bonds_angstrom": {"O268": 1.442, "Zr33": 2.224, "Zr23": 2.308, "Zr36": 2.522}, "bond_angles_degrees": [67.7, 70.9, 106.0, 114.2, 130.8, 139.3], "iao_charge": -0.43, "iao_charge_in_the_clean_stack": -0.78}], "new_bonds_angstrom": {"Zr23–O268": 2.21, "Zr27–O268": 2.19, "Zr33–O268": 2.22, "Zr36–O52": 2.52, "O52–O268": 1.44, "O92–O241": 1.44}, "broken_bonds_angstrom": {"Zr27–O52": 3.09}, "largest_move_of_a_host_atom_angstrom": {"within 5 Å": 1.34, "beyond": 0.37}, "included_correction_for_periodic_images_eV": 0.13, "near_atoms_angstrom": {"O268": [-0.05, -0.05, -0.06], "O52": [0.49, 0.84, 0.94], "Zr23": [-0.45, 1.99, -0.83], "Zr33": [-1.16, -0.35, 1.84], "Zr27": [1.06, -1.91, -0.36], "O79": [-2.0, 1.42, 0.81], "O89": [-0.08, -2.09, 1.55], "O82": [-0.06, 0.94, -2.62], "O53": [-0.75, -2.46, -1.07], "O64": [2.26, -0.77, -1.71], "O73": [2.63, -0.95, 0.98], "O59": [1.56, 2.26, -1.19], "O70": [-2.74, -1.13, 0.68], "O92": [0.7, -0.08, 3.19], "O69": [-2.36, 1.65, -1.77], "Zr36": [2.66, 0.74, 2.23], "O61": [-0.43, 3.6, 0.57], "O67": [1.87, -3.51, 0.67], "O74": [1.5, -3.23, -2.0]}}, "change of HSE06's formation energy in a cell of twice the area, eV": 0.0, "higher_forms_without_the_electronic_search": {"r²SCAN": [{"eV_higher": 0.39, "net_spin_moment_mu_B": 0, "new_bonds_angstrom": {"Zr23–O268": 2.1, "Zr27–O268": 2.07, "Zr33–O268": 2.11, "Zr36–O52": 2.12, "O52–O88": 1.48, "O92–O241": 1.47}, "broken_bonds_angstrom": {"Zr27–O52": 3.68, "Zr33–O52": 3.07}}, {"eV_higher": 0.49, "net_spin_moment_mu_B": 0, "new_bonds_angstrom": {"Zr13–O52": 2.25, "Zr23–O268": 2.26, "Zr27–O268": 2.2, "Zr33–O268": 2.07, "O52–O82": 1.47, "O92–O241": 1.48}, "broken_bonds_angstrom": {"Zr33–O52": 3.73}}, {"eV_higher": 0.77, "net_spin_moment_mu_B": 0, "new_bonds_angstrom": {"Zr23–O268": 2.58, "Zr36–O268": 2.31, "O88–O268": 1.44, "O92–O268": 1.5}}, {"eV_higher": 1.21, "net_spin_moment_mu_B": 0, "new_bonds_angstrom": {"Zr23–O268": 2.1, "Zr27–O268": 2.07, "Zr33–O268": 2.2, "Zr36–O52": 2.23, "O52–O92": 1.41}, "broken_bonds_angstrom": {"Zr23–O52": 3.16, "Zr27–O52": 3.68}}]}}, {"charge": "+1", "formation_energy_eV": {"HSE06": 0.5, "HISS": 0.1, "r²SCAN": 0.87}, "in_HSE06": {"net_spin_moment_mu_B": 1, "atoms": [{"atom": "O268", "bonds_angstrom": {"O88": 1.334, "Zr36": 2.216, "Zr23": 2.548}, "bond_angles_degrees": [78.1, 125.9, 155.4], "iao_charge": -0.14}], "new_bonds_angstrom": {"Zr23–O268": 2.55, "Zr36–O268": 2.22, "O88–O268": 1.33}, "largest_move_of_a_host_atom_angstrom": {"within 5 Å": 0.29, "beyond": 0.09}, "hirshfeld_spins": {"O268": 0.53, "O88": 0.22, "O92": 0.14}, "hyperfine_couplings_MHz": [{"atom": "O268", "isotope": "O-17", "isotropic": -51.8, "principal_values": [-262.7, 52.4, 55.1]}, {"atom": "O88", "isotope": "O-17", "isotropic": -25.6, "principal_values": [-111.1, 14.7, 19.7]}, {"atom": "O92", "isotope": "O-17", "isotropic": -24.3, "principal_values": [-74.0, 0.4, 0.7]}, {"atom": "O59", "isotope": "O-17", "isotropic": -15.0, "principal_values": [-38.8, -3.2, -2.9]}], "localised_orbitals": [{"eV": 2.24, "spin": "down", "filling": 0.0, "share_on_the_near_atoms": 0.95, "largest_shares": {"O268": 0.49, "O88": 0.21, "O92": 0.12}}], "included_correction_for_periodic_images_eV": 0.02, "near_atoms_angstrom": {"O52": [-0.1, -0.01, -0.05], "Zr27": [0.96, -1.76, -0.35], "Zr23": [-0.42, 1.9, -0.81], "Zr33": [-1.12, -0.28, 1.82], "O268": [1.34, 1.64, 1.01], "O79": [-1.95, 1.46, 0.83], "O89": [-0.11, -2.06, 1.55], "O82": [-0.05, 0.99, -2.64], "O92": [0.65, 0.28, 2.74], "O53": [-0.79, -2.53, -1.08], "O64": [2.26, -0.69, -1.73], "O73": [2.66, -0.97, 0.93], "O70": [-2.79, -1.12, 0.64], "O59": [1.59, 2.34, -1.24], "O69": [-2.34, 1.66, -1.75], "Zr36": [2.68, 0.52, 2.37], "O88": [2.13, 2.61, 1.49], "O61": [-0.42, 3.63, 0.53]}}, "change of HSE06's formation energy in a cell of twice the area, eV": -0.01, "higher_forms_without_the_electronic_search": {"HSE06": [{"eV_higher": 0.05, "net_spin_moment_mu_B": 1, "new_bonds_angstrom": {"Zr23–O268": 2.17, "Zr33–O268": 2.28, "Zr36–O268": 2.59, "O52–O268": 1.45}}], "r²SCAN": [{"eV_higher": 0.03, "net_spin_moment_mu_B": 1, "new_bonds_angstrom": {"Zr23–O268": 2.18, "Zr33–O268": 2.32, "Zr36–O268": 2.57, "O52–O268": 1.47}}, {"eV_higher": 0.06, "net_spin_moment_mu_B": 1, "new_bonds_angstrom": {"Zr23–O268": 2.33, "Zr27–O268": 2.18, "Zr33–O268": 2.36, "Zr36–O52": 2.54, "O52–O268": 1.39}, "broken_bonds_angstrom": {"Zr27–O52": 3.0}}, {"eV_higher": 0.25, "net_spin_moment_mu_B": 1, "new_bonds_angstrom": {"Zr23–O268": 2.25, "Zr27–O268": 2.33, "O52–O268": 1.41}}]}}, {"charge": "0", "formation_energy_eV": {"HSE06": 1.54, "HISS": 1.56, "r²SCAN": 1.32}, "in_HSE06": {"net_spin_moment_mu_B": 0, "atoms": [{"atom": "O268", "bonds_angstrom": {"Zr27": 2.065, "Zr23": 2.084, "Zr33": 2.155}, "bond_angles_degrees": [108.1, 109.8, 141.8], "iao_charge": -0.79}, {"atom": "Zr23", "bonds_angstrom": {"O59": 2.072, "O268": 2.084, "O82": 2.103, "O69": 2.141, "O61": 2.154, "O79": 2.256, "O77": 2.369}, "iao_charge": 1.61, "iao_charge_in_the_clean_stack": 1.6}, {"atom": "O52", "bonds_angstrom": {"O89": 1.452, "Zr37": 2.133, "Zr33": 2.201}, "bond_angles_degrees": [72.4, 73.2, 136.7], "iao_charge": -0.43, "iao_charge_in_the_clean_stack": -0.78}], "new_bonds_angstrom": {"Zr23–O268": 2.08, "Zr27–O268": 2.07, "Zr33–O268": 2.15, "Zr37–O52": 2.13, "O52–O89": 1.45}, "broken_bonds_angstrom": {"Zr23–O52": 4.93}, "largest_move_of_a_host_atom_angstrom": {"within 5 Å": 3.03, "beyond": 0.24}, "included_correction_for_periodic_images_eV": 0.0, "near_atoms_angstrom": {"O268": [0.0, 0.0, 0.0], "Zr27": [0.99, -1.76, -0.42], "Zr23": [-0.44, 1.87, -0.81], "Zr33": [-1.08, -0.27, 1.84], "O79": [-1.94, 1.43, 0.82], "O89": [-0.45, -2.32, 1.2], "O92": [0.63, 0.65, 2.53], "O82": [-0.06, 0.93, -2.65], "O53": [-0.8, -2.45, -1.17], "O73": [2.65, -0.88, 0.88], "O64": [2.26, -0.71, -1.78], "O59": [1.56, 2.23, -1.2], "O52": [0.36, -1.86, 2.32], "O70": [-2.8, -1.1, 0.63], "O69": [-2.34, 1.65, -1.77], "Zr36": [2.65, 0.77, 2.21], "O61": [-0.42, 3.56, 0.53], "O77": [-0.76, 3.83, -2.1], "Zr37": [0.36, -3.99, 2.4]}}, "change of HSE06's formation energy in a cell of twice the area, eV": 0.0, "higher_forms_without_the_electronic_search": {"r²SCAN": [{"eV_higher": 0.05, "net_spin_moment_mu_B": 0, "new_bonds_angstrom": {"Zr17–O268": 2.28, "Zr23–O268": 2.18, "Zr26–O268": 2.3, "O59–O268": 1.47}}, {"eV_higher": 0.14, "net_spin_moment_mu_B": 0, "new_bonds_angstrom": {"Zr23–O268": 2.36, "Zr36–O268": 2.11, "O88–O268": 1.47}}, {"eV_higher": 0.84, "net_spin_moment_mu_B": 0, "new_bonds_angstrom": {"Zr21–O268": 2.3, "Zr27–O268": 2.24, "Zr36–O268": 2.19, "O73–O268": 1.46}, "broken_bonds_angstrom": {"Zr27–O73": 3.34, "Zr36–O117": 2.88}}]}}, {"charge": "−1", "formation_energy_eV": {"HSE06": 4.28, "HISS": 4.94, "r²SCAN": 3.12}, "in_HSE06": {"net_spin_moment_mu_B": 1, "atoms": [{"atom": "O268", "bonds_angstrom": {"Zr27": 2.093, "Zr23": 2.162, "Zr33": 2.211}, "bond_angles_degrees": [101.5, 101.8, 137.8], "iao_charge": -0.63}, {"atom": "O52", "bonds_angstrom": {"Zr23": 2.119, "Zr33": 2.209, "Zr36": 2.271}, "bond_angles_degrees": [103.3, 105.4, 151.3], "iao_charge": -0.59, "iao_charge_in_the_clean_stack": -0.78}, {"atom": "Zr27", "bonds_angstrom": {"O53": 2.064, "O268": 2.093, "O67": 2.119, "O64": 2.163, "O89": 2.181, "O74": 2.201, "O73": 2.285}, "iao_charge": 1.59, "iao_charge_in_the_clean_stack": 1.6}], "new_bonds_angstrom": {"Zr23–O268": 2.16, "Zr27–O268": 2.09, "Zr33–O268": 2.21, "Zr36–O52": 2.27}, "broken_bonds_angstrom": {"Zr27–O52": 3.17}, "largest_move_of_a_host_atom_angstrom": {"within 5 Å": 1.5, "beyond": 0.45}, "hirshfeld_spins": {"O52": 0.52, "O268": 0.4}, "hyperfine_couplings_MHz": [{"atom": "O52", "isotope": "O-17", "isotropic": -64.5, "principal_values": [-250.8, 28.4, 29.1]}, {"atom": "O268", "isotope": "O-17", "isotropic": -57.5, "principal_values": [-203.1, 14.9, 15.6]}, {"atom": "O88", "isotope": "O-17", "isotropic": -9.7, "principal_values": [-22.5, -3.4, -3.2]}, {"atom": "O53", "isotope": "O-17", "isotropic": -6.6, "principal_values": [-13.9, -3.0, -2.8]}], "localised_orbitals": [{"eV": 3.76, "spin": "down", "filling": 0.0, "share_on_the_near_atoms": 0.87, "largest_shares": {"O52": 0.45, "O268": 0.34}}], "included_correction_for_periodic_images_eV": 0.01, "near_atoms_angstrom": {"O268": [-0.37, -0.22, -0.33], "O52": [0.58, 1.07, 0.91], "Zr33": [-0.97, -0.22, 1.8], "Zr23": [-0.39, 1.9, -0.78], "Zr27": [0.99, -1.8, -0.38], "O89": [-0.06, -2.06, 1.52], "O79": [-2.02, 1.45, 0.83], "O82": [-0.04, 1.02, -2.69], "O64": [2.26, -0.7, -1.74], "O53": [-0.76, -2.64, -1.06], "O73": [2.63, -0.93, 0.95], "O70": [-2.78, -1.14, 0.67], "O59": [1.59, 2.32, -1.25], "O92": [0.68, 0.03, 3.07], "Zr36": [2.42, 0.78, 2.21], "O69": [-2.35, 1.66, -1.77], "O61": [-0.43, 3.61, 0.53], "O67": [1.85, -3.46, 0.62], "O74": [1.5, -3.16, -2.03]}}, "change of HSE06's formation energy in a cell of twice the area, eV": -0.01, "higher_forms_without_the_electronic_search": {"r²SCAN": [{"eV_higher": 0.23, "net_spin_moment_mu_B": 1, "new_bonds_angstrom": {"Zr13–O52": 2.21, "Zr23–O268": 2.16, "Zr27–O268": 2.16, "Zr33–O268": 2.18, "Zr36–O268": 2.59}, "broken_bonds_angstrom": {"Zr33–O52": 3.5}}, {"eV_higher": 0.31, "net_spin_moment_mu_B": 1, "new_bonds_angstrom": {"Zr23–O268": 2.06, "Zr27–O268": 2.04, "Zr33–O268": 2.21, "Zr36–O52": 2.14}, "broken_bonds_angstrom": {"Zr27–O52": 3.6}}]}}, {"charge": "−2", "formation_energy_eV": {"HSE06": 5.22, "HISS": 6.26, "r²SCAN": 3.43}, "in_HSE06": {"net_spin_moment_mu_B": 0, "atoms": [{"atom": "O268", "bonds_angstrom": {"Zr27": 2.065, "Zr23": 2.117, "Zr33": 2.131}, "bond_angles_degrees": [104.2, 110.9, 144.8], "iao_charge": -0.8}, {"atom": "Zr5", "bonds_angstrom": {"O212": 1.992, "O128": 2.063, "O112": 2.087, "O95": 2.141, "O110": 2.228, "O223": 2.291, "O251": 2.312}, "iao_charge": 1.62, "iao_charge_in_the_clean_stack": 1.63}, {"atom": "O239", "bonds_angstrom": {"Si187": 1.643, "Si159": 1.643}, "bond_angles_degrees": [127.7], "iao_charge": -0.92, "iao_charge_in_the_clean_stack": -0.9}, {"atom": "Zr8", "bonds_angstrom": {"O143": 2.008, "O126": 2.02, "O113": 2.054, "O234": 2.161, "O102": 2.193, "O95": 2.461}, "iao_charge": 1.64, "iao_charge_in_the_clean_stack": 1.65}, {"atom": "O212", "bonds_angstrom": {"Si187": 1.616, "Zr5": 1.992}, "bond_angles_degrees": [123.9], "iao_charge": -0.88, "iao_charge_in_the_clean_stack": -0.89}, {"atom": "Zr23", "bonds_angstrom": {"O59": 2.09, "O82": 2.092, "O268": 2.117, "O61": 2.14, "O69": 2.149, "O77": 2.214, "O52": 2.274}, "iao_charge": 1.6, "iao_charge_in_the_clean_stack": 1.6}, {"atom": "O79", "bonds_angstrom": {"Zr25": 2.026, "Zr28": 2.034, "Zr19": 2.266}, "bond_angles_degrees": [98.4, 102.4, 139.0], "iao_charge": -0.76, "iao_charge_in_the_clean_stack": -0.83}, {"atom": "Zr25", "bonds_angstrom": {"O79": 2.026, "O56": 2.072, "O84": 2.145, "O63": 2.162, "O68": 2.189, "O71": 2.213, "O78": 2.245}, "iao_charge": 1.58, "iao_charge_in_the_clean_stack": 1.61}], "new_bonds_angstrom": {"Zr5–O95": 2.14, "Zr14–O55": 2.01, "Zr19–O79": 2.27, "Zr23–O268": 2.12, "Zr25–O79": 2.03, "Zr27–O268": 2.07, "Zr28–O79": 2.03, "Zr29–O52": 2.25, "Zr33–O268": 2.13, "Zr38–O52": 2.13}, "broken_bonds_angstrom": {"Zr5–O239": 3.46, "Zr8–O212": 3.19, "Zr23–O79": 3.37, "Zr25–O55": 3.55, "Zr27–O52": 4.49, "Zr29–O79": 3.61, "Zr33–O79": 5.49, "Zr38–O79": 3.32}, "largest_move_of_a_host_atom_angstrom": {"within 5 Å": 2.56, "beyond": 3.36}, "included_correction_for_periodic_images_eV": 0.01, "near_atoms_angstrom": {"O268": [-0.03, 0.07, -0.02], "Zr27": [0.97, -1.71, -0.33], "Zr33": [-1.09, -0.24, 1.8], "Zr23": [-0.47, 1.97, -0.84], "O89": [-0.08, -2.02, 1.59], "O52": [-1.97, 1.49, 0.8], "O92": [0.65, 0.47, 2.62], "O53": [-0.78, -2.52, -1.02], "O82": [-0.05, 1.04, -2.67], "O64": [2.26, -0.69, -1.73], "O73": [2.64, -0.88, 0.94], "O59": [1.57, 2.26, -1.17], "O70": [-2.77, -1.09, 0.65], "O69": [-2.37, 1.65, -1.79], "Zr36": [2.64, 0.8, 2.22], "O61": [-0.42, 3.62, 0.52], "O77": [-0.72, 3.79, -2.08], "O79": [-3.06, 4.13, -0.88], "O56": [-4.81, 2.28, -0.09], "Zr19": [-2.73, 3.7, -3.08], "Zr28": [-1.44, 5.33, -0.57], "O63": [4.57, 3.96, -1.73], "O84": [-4.72, 3.31, -2.65], "O113": [-1.07, 4.1, -4.72], "O78": [4.99, 3.81, 0.89], "Zr25": [-5.08, 4.22, -0.75], "O102": [-0.33, -5.06, -4.32], "O126": [-3.0, -4.33, -5.27], "O110": [4.36, 4.28, -4.31], "O95": [-3.65, 4.97, -4.57], "O68": [-5.14, -5.75, 0.66], "O71": [-5.44, -5.57, -1.92], "O128": [-5.39, 2.78, -5.29], "Zr8": [-1.65, 5.78, -5.75], "O143": [-0.36, -4.99, -6.86], "O234": [-1.46, 4.35, -7.36], "O112": [5.69, -5.19, -4.4], "O223": [4.28, 4.15, -6.93], "Zr5": [-5.49, 4.8, -5.65], "O212": [-4.26, 4.69, -7.21], "Si187": [-4.02, 3.34, -8.07], "O251": [5.33, -5.0, -6.9], "Si159": [4.68, 3.94, -8.5], "O239": [-5.54, 3.0, -8.61]}}, "change of HSE06's formation energy in a cell of twice the area, eV": 0.06, "higher_forms_without_the_electronic_search": {"r²SCAN": [{"eV_higher": 1.08, "net_spin_moment_mu_B": 0, "new_bonds_angstrom": {"Zr12–O59": 2.3, "Zr23–O268": 2.04, "Zr26–O268": 2.14, "Zr36–O268": 2.29}}, {"eV_higher": 1.11, "net_spin_moment_mu_B": 0, "new_bonds_angstrom": {"Zr13–O52": 2.38, "Zr23–O268": 2.18, "Zr27–O268": 2.26, "Zr33–O268": 2.21, "Zr36–O268": 2.29}, "broken_bonds_angstrom": {"Zr33–O52": 3.1}}]}}], "to_add_to_HSE06's_formation_energies_eV": {"with O from monoclinic ZrO₂ that is in equilibrium with the element Zr": 5.4}, "agreement_of_the_functionals": {"formation_energies_of_one_sign": "4 of 5"}, "run_times": ["r²SCAN relaxation in our DFT code, 47 runs (267 to 268 atoms): 86 to 2,143 s each on 16 vCPUs (AMD EPYC, AMD EPYC 9755, Intel Xeon, Intel Xeon 6975P-C).", "search of the defect's forms with the learned potential PET-MAD, 2 runs (268 atoms): 299 to 534 s each on 16 vCPUs (AMD EPYC).", "r²SCAN single point with a search for lower states in our DFT code, 9 runs (267 to 268 atoms): 264 to 1,155 s each on 16 vCPUs (AMD EPYC, AMD EPYC 9755, Intel Xeon).", "r²SCAN rough single points on the proposed forms in our DFT code, 8 runs (268 atoms): 109 to 403 s each on 16 vCPUs (AMD EPYC, Intel Xeon, Intel Xeon 6975P-C).", "relaxations with a learned potential, and not DFT, 10 runs (268 atoms): 9 to 23 s each on one shared H100.", "HSE06 relaxation in our DFT code, 6 runs (267 to 268 atoms): 440 to 2,297 s each on 16 vCPUs (AMD EPYC, Intel Xeon, Intel Xeon 6975P-C).", "HSE06 single point with a search for lower states in our DFT code, 6 runs (267 to 268 atoms): 843 to 1,475 s each on 32 vCPUs (AMD EPYC, Intel Xeon).", "HSE06 relaxation in our DFT code, 4 runs (268 atoms): 538 to 750 s each on 32 vCPUs (AMD EPYC).", "HISS single point with a search for lower states in our DFT code, 6 runs (267 to 268 atoms): 67 to 86 s each on one H100.", "TASK single point with a search for lower states in our DFT code, 4 runs (267 to 268 atoms): 221 to 444 s each on 16 vCPUs (AMD EPYC, Intel Xeon 6975P-C).", "TASK single point with a search for lower states in our DFT code, 2 runs (268 atoms): 16 to 17 s each on one H100.", "HSE06 single point with a search for lower states in our DFT code, 3 runs (268 atoms): 49 to 252 s each on one H100.", "HSE06 relaxation in our DFT code (534 atoms): 2,003 s on 60 vCPUs (Intel Xeon).", "HSE06 relaxation in our DFT code, 5 runs (535 atoms): 46 to 115 s each on one H100."]}